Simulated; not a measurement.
{"material": "amorphous Hf₀.₈Al₀.₂O₁.₉ on GaAs", "family": "amorphous insulators on silicon, germanium and other cubic channels", "design": {"channel": "GaAs", "host": "Hf", "guest": "Al", "share": 0.2, "nitrogen": 0}, "what": "one periodic stack of amorphous Hf₀.₈Al₀.₂O₁.₉ and GaAs(001), with two interfaces", "formula": "Al8Ga48Hf32As40O88", "method": "A stack is periodic, with two abrupt interfaces on GaAs(001), and has no native oxide, interlayer, hydrogen or fixed charge. Both of the channel's faces end in Ga. The insulator has just enough extra anions to take the electrons of the faces' cut bonds. The insulator was melted and quenched between the faces by the learned potential PET-MAD, with every mass set to 25 u, under restraints that keep the channel whole, its back bonds free of anions, the anions apart and the film unpolarised. Then r²SCAN relaxed it for up to about eight steps at one k-point, with the channel's inner planes held, and lined up the two sides by the potentials at their atoms. The insulator's edges are medians over 6 cells of the glass alone, which PET-MAD quenched and r²SCAN relaxed. They are from PBE0 with 1/ε∞ of exact exchange, in one snapshot of PET-MAD's zero-point and 300 K vibrations. The channel's edges are HSE06's at r²SCAN's lattice, with the valence edge raised as spin–orbit coupling raises r²SCAN's. The code is our DFT code, but for the channel's lattice and spin–orbit shift and the glass's ε∞, which are VASP's.", "check_against_measurements": {"summary": "This method failed its check, against internal photoemission from one group on 12 channels and photoemission from seven groups on silicon. Between channels, a change in the insulator's conduction edge over the channel's valence edge was 0.68 eV off (root mean square), where 0.5 was allowed and predicting no change gives 0.70. A change of insulator was 0.69 eV off for electrons, against 0.64, and 0.87 for holes, against 0.92. Without silica, both were about twice as far off as predicting no change. Against internal photoemission, the conduction edges of insulators other than silica lay 0.5 eV too low on silicon, on average, and 0.5 eV too high on germanium. Barriers for holes were 0.7 eV too high on average, and Al₂O₃'s and HfO₂'s on silicon 0.9 to 2.3 eV too high. Nine of the alloy channels weren't compared, SiGe among them. The channel's gap, which the barrier for electrons subtracts, is unchecked, as are the density, the permittivity and the bonds.", "properties": {}}, "caveats": ["The potential feels no long-range field, and it sets where the ions near the interface end up, and so the interface's dipole. Melting eight pairs again in r²SCAN moved their mean barriers by up to 0.7 eV, and the standard errors leave that out.", "A stack has a gap if r²SCAN gives it over 0.3 eV at its one k-point. The others are averaged in, and the mean is unsound if they are the majority.", "By our own rule, a cell is partly crystallised if its cations' strongest Bragg peak is over half a perfect crystal's. Glassy ones have 0.15 to 0.4 of it, and some lie between.", "The hybrid's gaps of these glasses can miss those of real films by about 2 eV either way. Silica's is 9.9 eV against a measured 8.9 (Afanas'ev and Stesmans, 2000)."], "this_stack": {"electron_barrier_ev": 2.208, "hole_barrier_ev": 2.951, "r2scan_gap_at_one_k_point_ev": 1.499}, "mean_of_all_stacks": {"electron_barrier_ev": 2.229, "hole_barrier_ev": 2.929, "percent_with_a_gap": 100.0}, "partly_crystallised": false, "strongest_bragg_peak_of_the_cations": 0.19, "mean_atom_of_the_channel_faces": {"bonds_to_insulator_anions": 2.062, "bonds_to_insulator_cations": 0.125, "bonds_along_the_face": 0.0, "share_with_under_four_bonds": 0.0}, "largest_force_left_ev_angstrom": 0.11, "quench_ps": 13.8, "structure_from_learned_potential": {"lattice_angstrom": [[11.336, 0.0, 0.0], [0.0, 11.336, 0.0], [0.0, 0.0, 29.241]], "sites_fractional": [["Ga", 0.0274, 0.0098, 0.4881], ["Ga", 0.2369, 0.2122, 0.4834], ["Ga", 0.0192, 0.4988, 0.478], ["Ga", 0.224, 0.7203, 0.4908], ["Ga", 0.5402, 0.04, 0.4913], ["Ga", 0.743, 0.2507, 0.4881], ["Ga", 0.5237, 0.5091, 0.4911], ["Ga", 0.719, 0.7247, 0.4889], ["As", 0.1301, 0.3594, 0.4325], ["As", 0.3876, 0.1233, 0.4338], ["As", 0.1294, 0.8683, 0.4384], ["As", 0.377, 0.6199, 0.443], ["As", 0.6351, 0.3854, 0.4368], ["As", 0.8798, 0.1258, 0.4406], ["As", 0.6175, 0.8728, 0.4403], ["As", 0.8737, 0.6252, 0.4403], ["Ga", 0.9941, 0.2462, 0.3869], ["Ga", 0.2544, 0.9982, 0.3885], ["Ga", 0.9994, 0.7515, 0.3892], ["Ga", 0.2541, 0.4976, 0.3892], ["Ga", 0.5041, 0.2567, 0.3878], ["Ga", 0.7509, 0.9969, 0.3911], ["Ga", 0.4961, 0.749, 0.3902], ["Ga", 0.7557, 0.5039, 0.3873], ["As", 0.125, 0.125, 0.3392], ["As", 0.375, 0.375, 0.3392], ["As", 0.125, 0.625, 0.3392], ["As", 0.375, 0.875, 0.3392], ["As", 0.625, 0.125, 0.3392], ["As", 0.875, 0.375, 0.3392], ["As", 0.625, 0.625, 0.3392], ["As", 0.875, 0.875, 0.3392], ["Ga", 0.0, 0.0, 0.2908], ["Ga", 0.25, 0.25, 0.2908], ["Ga", 0.0, 0.5, 0.2908], ["Ga", 0.25, 0.75, 0.2908], ["Ga", 0.5, 0.0, 0.2908], ["Ga", 0.75, 0.25, 0.2908], ["Ga", 0.5, 0.5, 0.2908], ["Ga", 0.75, 0.75, 0.2908], ["As", 0.125, 0.375, 0.2423], ["As", 0.375, 0.125, 0.2423], ["As", 0.125, 0.875, 0.2423], ["As", 0.375, 0.625, 0.2423], ["As", 0.625, 0.375, 0.2423], ["As", 0.875, 0.125, 0.2423], ["As", 0.625, 0.875, 0.2423], ["As", 0.875, 0.625, 0.2423], ["Ga", 0.0, 0.25, 0.1938], ["Ga", 0.25, 0.0, 0.1938], ["Ga", 0.0, 0.75, 0.1938], ["Ga", 0.25, 0.5, 0.1938], ["Ga", 0.5, 0.25, 0.1938], ["Ga", 0.75, 0.0, 0.1938], ["Ga", 0.5, 0.75, 0.1938], ["Ga", 0.75, 0.5, 0.1938], ["As", 0.125, 0.125, 0.1454], ["As", 0.375, 0.375, 0.1454], ["As", 0.125, 0.625, 0.1454], ["As", 0.375, 0.875, 0.1454], ["As", 0.625, 0.125, 0.1454], ["As", 0.875, 0.375, 0.1454], ["As", 0.625, 0.625, 0.1454], ["As", 0.875, 0.875, 0.1454], ["Ga", 0.0014, 0.0028, 0.0935], ["Ga", 0.2541, 0.2467, 0.0946], ["Ga", 0.9984, 0.5042, 0.094], ["Ga", 0.2401, 0.7533, 0.0984], ["Ga", 0.4992, 0.0026, 0.1003], ["Ga", 0.7528, 0.2546, 0.0927], ["Ga", 0.5047, 0.4917, 0.0999], ["Ga", 0.7512, 0.7534, 0.0993], ["As", 0.1461, 0.3864, 0.0431], ["As", 0.379, 0.1084, 0.047], ["As", 0.1155, 0.8663, 0.0438], ["As", 0.3799, 0.6271, 0.0609], ["As", 0.6163, 0.3758, 0.0431], ["As", 0.8857, 0.1359, 0.0398], ["As", 0.6389, 0.8969, 0.0539], ["As", 0.8535, 0.6273, 0.0471], ["Ga", 0.019, 0.2733, 0.9935], ["Ga", 0.2842, 0.9458, 0.0013], ["Ga", 0.9487, 0.77, 0.9974], ["Ga", 0.2973, 0.5091, 0.0001], ["Ga", 0.5249, 0.211, 0.9985], ["Ga", 0.7448, 0.0137, 0.9938], ["Ga", 0.5, 0.768, 0.0212], ["Ga", 0.6735, 0.5595, 0.0003], ["Hf", 0.8052, 0.4225, 0.9112], ["O", 0.076, 0.4893, 0.7853], ["O", 0.2726, 0.4004, 0.6883], ["Hf", 0.4081, 0.6853, 0.9302], ["O", 0.7709, 0.7994, 0.7098], ["O", 0.0123, 0.7643, 0.7092], ["O", 0.4417, 0.1067, 0.691], ["O", 0.6263, 0.4601, 0.7268], ["O", 0.8398, 0.526, 0.8601], ["Hf", 0.9009, 0.3659, 0.5857], ["O", 0.1978, 0.1414, 0.6896], ["O", 0.285, 0.079, 0.8674], ["Hf", 0.815, 0.8175, 0.7751], ["Hf", 0.6843, 0.6154, 0.7023], ["Hf", 0.0801, 0.0586, 0.7882], ["Hf", 0.8526, 0.8665, 0.9007], ["O", 0.0096, 0.9303, 0.8946], ["O", 0.4959, 0.4189, 0.5403], ["O", 0.574, 0.1658, 0.6014], ["Al", 0.9977, 0.2433, 0.8987], ["Hf", 0.4148, 0.1194, 0.8197], ["O", 0.6367, 0.1211, 0.9641], ["Hf", 0.4953, 0.8214, 0.654], ["O", 0.2803, 0.3397, 0.8838], ["O", 0.7771, 0.6293, 0.7644], ["O", 0.3886, 0.8297, 0.9809], ["O", 0.1673, 0.0801, 0.5156], ["O", 0.4835, 0.2239, 0.8704], ["O", 0.8013, 0.2359, 0.5498], ["O", 0.5448, 0.7227, 0.7105], ["O", 0.1396, 0.584, 0.5117], ["O", 0.9452, 0.9378, 0.7806], ["O", 0.1387, 0.7392, 0.6339], ["Hf", 0.18, 0.9327, 0.8861], ["O", 0.0142, 0.3497, 0.853], ["O", 0.9627, 0.7164, 0.8048], ["O", 0.7636, 0.5463, 0.9511], ["O", 0.5421, 0.4415, 0.8223], ["O", 0.4226, 0.9421, 0.6119], ["Hf", 0.2767, 0.9922, 0.5658], ["O", 0.7747, 0.0107, 0.5988], ["O", 0.5776, 0.5537, 0.6375], ["O", 0.4987, 0.7869, 0.8876], ["O", 0.108, 0.2068, 0.9398], ["O", 0.6857, 0.0009, 0.5242], ["O", 0.7106, 0.2055, 0.821], ["O", 0.401, 0.3495, 0.6194], ["Hf", 0.6911, 0.6195, 0.5883], ["O", 0.6097, 0.9727, 0.6737], ["Hf", 0.4477, 0.2611, 0.5585], ["Al", 0.4369, 0.5596, 0.8173], ["O", 0.2365, 0.6975, 0.7592], ["Hf", 0.5889, 0.057, 0.7352], ["O", 0.8081, 0.6035, 0.6517], ["O", 0.7213, 0.1759, 0.7245], ["O", 0.9927, 0.7253, 0.9395], ["O", 0.2774, 0.3121, 0.5323], ["O", 0.8816, 0.2851, 0.647], ["Hf", 0.6319, 0.3459, 0.7766], ["O", 0.3661, 0.8578, 0.7051], ["O", 0.7736, 0.7641, 0.5476], ["O", 0.2358, 0.6236, 0.9627], ["Hf", 0.9051, 0.5446, 0.7998], ["Hf", 0.5663, 0.8531, 0.8313], ["O", 0.42, 0.4888, 0.9574], ["O", 0.9697, 0.1855, 0.7575], ["Hf", 0.0607, 0.8968, 0.6606], ["O", 0.2648, 0.5487, 0.5959], ["O", 0.8403, 0.2332, 0.8875], ["Hf", 0.4029, 0.5173, 0.6439], ["Hf", 0.7761, 0.8953, 0.6521], ["Al", 0.3949, 0.7235, 0.7384], ["Hf", 0.2801, 0.1847, 0.9217], ["O", 0.4161, 0.0684, 0.532], ["O", 0.0028, 0.3893, 0.5268], ["O", 0.1163, 0.3107, 0.6062], ["O", 0.138, 0.9458, 0.7279], ["O", 0.6145, 0.6238, 0.5215], ["O", 0.065, 0.5391, 0.6973], ["O", 0.8199, 0.3842, 0.7828], ["Hf", 0.3028, 0.0266, 0.7228], ["O", 0.4159, 0.2577, 0.9541], ["O", 0.3372, 0.1447, 0.6051], ["O", 0.3053, 0.4867, 0.7973], ["O", 0.162, 0.9114, 0.8179], ["O", 0.1198, 0.5719, 0.8784], ["O", 0.5961, 0.1961, 0.5135], ["Hf", 0.0936, 0.7936, 0.768], ["O", 0.8314, 0.878, 0.9708], ["O", 0.2448, 0.0155, 0.9467], ["O", 0.7626, 0.01, 0.8999], ["O", 0.26, 0.8025, 0.5476], ["Al", 0.4726, 0.081, 0.6323], ["O", 0.5618, 0.6683, 0.9766], ["Hf", 0.4647, 0.3919, 0.9001], ["O", 0.9469, 0.9398, 0.5318], ["Al", 0.8057, 0.9179, 0.5487], ["O", 0.0241, 0.1346, 0.8459], ["O", 0.2406, 0.7772, 0.9029], ["O", 0.9151, 0.0113, 0.6782], ["Al", 0.6941, 0.1225, 0.5656], ["O", 0.2543, 0.1196, 0.7803], ["O", 0.5485, 0.0207, 0.8541], ["Hf", 0.8833, 0.2438, 0.8161], ["Hf", 0.1703, 0.4445, 0.8429], ["O", 0.9227, 0.8141, 0.6289], ["O", 0.4118, 0.5616, 0.8772], ["O", 0.4454, 0.9845, 0.775], ["Hf", 0.2093, 0.5201, 0.7335], ["O", 0.4662, 0.7056, 0.7956], ["O", 0.6695, 0.9304, 0.7747], ["O", 0.3966, 0.7013, 0.6227], ["O", 0.1625, 0.9767, 0.6161], ["Al", 0.1312, 0.6708, 0.9226], ["Hf", 0.8792, 0.1745, 0.6968], ["Hf", 0.6597, 0.1538, 0.8868], ["O", 0.7413, 0.8084, 0.8447], ["Al", 0.2555, 0.7079, 0.5971], ["O", 0.6545, 0.7786, 0.6255], ["Hf", 0.1577, 0.4382, 0.5608], ["Hf", 0.9885, 0.6346, 0.6505], ["O", 0.365, 0.5901, 0.7062], ["Hf", 0.2459, 0.262, 0.6465], ["O", 0.7772, 0.4772, 0.5729], ["O", 0.0134, 0.5156, 0.6005], ["O", 0.514, 0.2086, 0.7712], ["O", 0.9458, 0.3521, 0.9459], ["O", 0.6409, 0.3452, 0.9105]]}, "structure_after_r2scan": {"lattice_angstrom": [[11.336, 0.0, 0.0], [0.0, 11.336, 0.0], [0.0, 0.0, 29.241]], "sites_fractional": [["Ga", 0.0243, 0.0106, 0.4867], ["Ga", 0.2323, 0.2129, 0.4822], ["Ga", 0.0164, 0.4991, 0.4768], ["Ga", 0.2208, 0.7212, 0.49], ["Ga", 0.5368, 0.0402, 0.4902], ["Ga", 0.7392, 0.2518, 0.4878], ["Ga", 0.5214, 0.5078, 0.4892], ["Ga", 0.7165, 0.7244, 0.4878], ["As", 0.1281, 0.3601, 0.4314], ["As", 0.3858, 0.125, 0.4334], ["As", 0.1287, 0.8691, 0.4375], ["As", 0.375, 0.6208, 0.4426], ["As", 0.6343, 0.3851, 0.4358], ["As", 0.877, 0.1272, 0.4403], ["As", 0.616, 0.8722, 0.4394], ["As", 0.8722, 0.6264, 0.4398], ["Ga", 0.9928, 0.2451, 0.3865], ["Ga", 0.2546, 0.9987, 0.3884], ["Ga", 0.9991, 0.7509, 0.3889], ["Ga", 0.2542, 0.4984, 0.3891], ["Ga", 0.5035, 0.2563, 0.3875], ["Ga", 0.7502, 0.9964, 0.3911], ["Ga", 0.4952, 0.7477, 0.3898], ["Ga", 0.7561, 0.5044, 0.3869], ["As", 0.125, 0.125, 0.3392], ["As", 0.375, 0.375, 0.3392], ["As", 0.125, 0.625, 0.3392], ["As", 0.375, 0.875, 0.3392], ["As", 0.625, 0.125, 0.3392], ["As", 0.875, 0.375, 0.3392], ["As", 0.625, 0.625, 0.3392], ["As", 0.875, 0.875, 0.3392], ["Ga", 0.0, 0.0, 0.2908], ["Ga", 0.25, 0.25, 0.2908], ["Ga", 0.0, 0.5, 0.2908], ["Ga", 0.25, 0.75, 0.2908], ["Ga", 0.5, 0.0, 0.2908], ["Ga", 0.75, 0.25, 0.2908], ["Ga", 0.5, 0.5, 0.2908], ["Ga", 0.75, 0.75, 0.2908], ["As", 0.125, 0.375, 0.2423], ["As", 0.375, 0.125, 0.2423], ["As", 0.125, 0.875, 0.2423], ["As", 0.375, 0.625, 0.2423], ["As", 0.625, 0.375, 0.2423], ["As", 0.875, 0.125, 0.2423], ["As", 0.625, 0.875, 0.2423], ["As", 0.875, 0.625, 0.2423], ["Ga", 0.0, 0.25, 0.1938], ["Ga", 0.25, 0.0, 0.1938], ["Ga", 0.0, 0.75, 0.1938], ["Ga", 0.25, 0.5, 0.1938], ["Ga", 0.5, 0.25, 0.1938], ["Ga", 0.75, 0.0, 0.1938], ["Ga", 0.5, 0.75, 0.1938], ["Ga", 0.75, 0.5, 0.1938], ["As", 0.125, 0.125, 0.1454], ["As", 0.375, 0.375, 0.1454], ["As", 0.125, 0.625, 0.1454], ["As", 0.375, 0.875, 0.1454], ["As", 0.625, 0.125, 0.1454], ["As", 0.875, 0.375, 0.1454], ["As", 0.625, 0.625, 0.1454], ["As", 0.875, 0.875, 0.1454], ["Ga", 0.999, 0.0038, 0.0934], ["Ga", 0.252, 0.2473, 0.0945], ["Ga", 0.9967, 0.5044, 0.0939], ["Ga", 0.2377, 0.7549, 0.0983], ["Ga", 0.4981, 0.0031, 0.0998], ["Ga", 0.7505, 0.2559, 0.0924], ["Ga", 0.5033, 0.4924, 0.0992], ["Ga", 0.7498, 0.7541, 0.0987], ["As", 0.1417, 0.3863, 0.0424], ["As", 0.3737, 0.1069, 0.0465], ["As", 0.1095, 0.865, 0.0434], ["As", 0.3755, 0.627, 0.0601], ["As", 0.6135, 0.3758, 0.0414], ["As", 0.8807, 0.1354, 0.0394], ["As", 0.6346, 0.8952, 0.0525], ["As", 0.8493, 0.6255, 0.0458], ["Ga", 0.011, 0.2735, 0.9934], ["Ga", 0.2766, 0.9455, 0.0002], ["Ga", 0.9418, 0.7707, 0.9962], ["Ga", 0.2912, 0.5093, 0.9994], ["Ga", 0.518, 0.21, 0.9974], ["Ga", 0.7381, 0.0138, 0.993], ["Ga", 0.4933, 0.7684, 0.0195], ["Ga", 0.6675, 0.5617, 0.9985], ["Hf", 0.7927, 0.4214, 0.911], ["O", 0.0676, 0.4813, 0.7839], ["O", 0.2654, 0.3985, 0.6872], ["Hf", 0.4007, 0.6849, 0.9291], ["O", 0.7625, 0.7982, 0.7086], ["O", 0.0053, 0.7645, 0.707], ["O", 0.4326, 0.1061, 0.69], ["O", 0.6187, 0.4568, 0.7239], ["O", 0.8259, 0.5152, 0.857], ["Hf", 0.8982, 0.3663, 0.5851], ["O", 0.1902, 0.1398, 0.6879], ["O", 0.2736, 0.0783, 0.8664], ["Hf", 0.8061, 0.8137, 0.774], ["Hf", 0.6768, 0.613, 0.7003], ["Hf", 0.0704, 0.0564, 0.7876], ["Hf", 0.8421, 0.8649, 0.8995], ["O", 0.9993, 0.9256, 0.8915], ["O", 0.4901, 0.4176, 0.5379], ["O", 0.569, 0.1636, 0.6003], ["Al", 0.9855, 0.2441, 0.899], ["Hf", 0.4054, 0.1186, 0.819], ["O", 0.6301, 0.1202, 0.9629], ["Hf", 0.4887, 0.8207, 0.653], ["O", 0.2708, 0.3371, 0.8829], ["O", 0.77, 0.6253, 0.7619], ["O", 0.381, 0.8304, 0.9794], ["O", 0.164, 0.0797, 0.5137], ["O", 0.4741, 0.2223, 0.8695], ["O", 0.7978, 0.2355, 0.549], ["O", 0.5368, 0.719, 0.7088], ["O", 0.1371, 0.584, 0.5094], ["O", 0.9378, 0.9325, 0.7783], ["O", 0.1311, 0.7399, 0.6322], ["Hf", 0.1702, 0.9307, 0.885], ["O", 0.007, 0.3473, 0.8529], ["O", 0.9548, 0.7104, 0.8019], ["O", 0.7535, 0.5525, 0.9478], ["O", 0.5347, 0.4396, 0.8193], ["O", 0.4165, 0.9412, 0.6105], ["Hf", 0.2726, 0.9921, 0.5649], ["O", 0.7694, 0.0098, 0.5975], ["O", 0.5705, 0.5526, 0.6345], ["O", 0.4875, 0.7863, 0.8852], ["O", 0.0972, 0.2073, 0.9393], ["O", 0.6821, 0.0019, 0.5225], ["O", 0.702, 0.2046, 0.8198], ["O", 0.395, 0.349, 0.6178], ["Hf", 0.6869, 0.6184, 0.5869], ["O", 0.6009, 0.9737, 0.672], ["Hf", 0.4436, 0.2604, 0.5573], ["Al", 0.4295, 0.5572, 0.8165], ["O", 0.2276, 0.6956, 0.7567], ["Hf", 0.5795, 0.0562, 0.7343], ["O", 0.8022, 0.6024, 0.65], ["O", 0.7105, 0.1751, 0.7222], ["O", 0.986, 0.7236, 0.9388], ["O", 0.2736, 0.3119, 0.5308], ["O", 0.8788, 0.2863, 0.6465], ["Hf", 0.6243, 0.3435, 0.7741], ["O", 0.3598, 0.8563, 0.7041], ["O", 0.7681, 0.7648, 0.5465], ["O", 0.2293, 0.6207, 0.9607], ["Hf", 0.8961, 0.539, 0.7977], ["Hf", 0.5562, 0.8527, 0.8293], ["O", 0.4133, 0.4856, 0.9571], ["O", 0.9586, 0.1814, 0.7568], ["Hf", 0.0528, 0.8983, 0.6593], ["O", 0.2593, 0.5494, 0.5942], ["O", 0.8298, 0.2326, 0.8869], ["Hf", 0.3965, 0.5165, 0.6426], ["Hf", 0.7692, 0.8944, 0.6513], ["Al", 0.3868, 0.7208, 0.7369], ["Hf", 0.269, 0.1826, 0.9212], ["O", 0.4113, 0.0687, 0.5305], ["O", 0.9991, 0.3898, 0.5253], ["O", 0.1126, 0.31, 0.6044], ["O", 0.1302, 0.9444, 0.7264], ["O", 0.6131, 0.6216, 0.5188], ["O", 0.058, 0.5398, 0.6968], ["O", 0.8135, 0.3795, 0.7787], ["Hf", 0.2939, 0.0252, 0.722], ["O", 0.4059, 0.2534, 0.9534], ["O", 0.3329, 0.1435, 0.604], ["O", 0.2968, 0.4853, 0.7969], ["O", 0.1533, 0.9087, 0.8166], ["O", 0.1112, 0.5727, 0.8766], ["O", 0.5924, 0.1969, 0.5121], ["Hf", 0.0849, 0.7915, 0.7664], ["O", 0.8252, 0.8791, 0.9696], ["O", 0.232, 0.0141, 0.9459], ["O", 0.7538, 0.0087, 0.8977], ["O", 0.2558, 0.8026, 0.5466], ["Al", 0.4682, 0.079, 0.6318], ["O", 0.554, 0.6687, 0.9744], ["Hf", 0.4544, 0.3896, 0.9002], ["O", 0.9411, 0.9372, 0.5287], ["Al", 0.8011, 0.9182, 0.5476], ["O", 0.0123, 0.1319, 0.8448], ["O", 0.2322, 0.7762, 0.9015], ["O", 0.9055, 0.0133, 0.6768], ["Al", 0.6895, 0.1222, 0.5646], ["O", 0.2448, 0.1184, 0.779], ["O", 0.5398, 0.02, 0.8526], ["Hf", 0.8748, 0.2428, 0.8155], ["Hf", 0.1614, 0.4428, 0.8423], ["O", 0.9148, 0.8148, 0.6274], ["O", 0.4067, 0.5594, 0.8764], ["O", 0.4361, 0.9827, 0.7744], ["Hf", 0.2022, 0.5167, 0.7328], ["O", 0.4568, 0.7029, 0.7939], ["O", 0.6608, 0.9283, 0.7727], ["O", 0.39, 0.7011, 0.6216], ["O", 0.1562, 0.9754, 0.6145], ["Al", 0.1242, 0.6698, 0.9215], ["Hf", 0.87, 0.1755, 0.6961], ["Hf", 0.65, 0.1524, 0.8859], ["O", 0.7313, 0.8069, 0.8431], ["Al", 0.2492, 0.7082, 0.5963], ["O", 0.6481, 0.7768, 0.6248], ["Hf", 0.1542, 0.4377, 0.5595], ["Hf", 0.9828, 0.6351, 0.6496], ["O", 0.3568, 0.588, 0.7046], ["Hf", 0.2408, 0.2605, 0.6454], ["O", 0.7744, 0.477, 0.5713], ["O", 0.0094, 0.516, 0.5994], ["O", 0.5051, 0.2064, 0.7701], ["O", 0.9329, 0.3513, 0.9464], ["O", 0.6301, 0.3438, 0.9103]]}, "definitions": "The barrier for holes is the channel's valence edge less the insulator's, and that for electrons is the insulator's conduction edge less the channel's. By our own rule, the glass's valence edge passes over one filled level for every 20 anions, which in oxides usually puts it 0.2 to 0.7 eV under the highest, and with nitrogen can put it further. Its conduction edge passes over up to as many empty levels that are spread over fewer than ten atoms.", "run_times": ["r²SCAN and HSE06 on the channel's crystal in our DFT code (8 atoms): 46 s on 16 vCPUs (Intel Xeon).", "melt, quench and vibrations of the glass with PET-MAD, 6 runs (116 atoms): 1,861 to 2,797 s each on 4 vCPUs (AMD EPYC).", "r²SCAN relaxation of the glass in our DFT code, 6 runs (116 atoms): 190 to 754 s each on 16 vCPUs (AMD EPYC, Intel Xeon).", "levels of the glass in our DFT code, once with HSE06 and twice with dielectric-dependent PBE0, 6 runs (116 atoms): 586 to 992 s each on 16 vCPUs (AMD EPYC, Intel Xeon).", "melt and quench of the insulator on the channel with PET-MAD, 10 runs (216 atoms): 429 to 3,243 s each on 16 vCPUs (AMD EPYC, Intel Xeon).", "r²SCAN relaxation of the stack in our DFT code, 10 runs (216 atoms): 249 to 667 s each on 16 vCPUs (AMD EPYC, Intel Xeon)."]}